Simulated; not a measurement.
{"material": "amorphous Ta₅₁Ti₄₉ oxide", "nominal_atomic_percent": {"O": 69.28, "Ta": 15.67, "Ti": 15.05}, "how_its_cells_were_made": "The learned potential PET-MAD-S 1.6 cooled 6 melts of about 102 atoms (starting temperature 3700 to 4200 K) at 81 to 93 K/ps, with its pressure corrected to DFT's, to 45% of their starting temperature, and then to 300 K in a few ps. VASP, in r²SCAN+rVV10 without spin, then relaxed each glass's atoms and volume at 0 K. Springs kept the hot anions from pairing. So fast a quench leaves more disorder than a real glass has, and the composition may really crystallise or unmix.", "cell": "Number 5 of 6. One cell's values scatter about the glass's.", "atoms_in_the_cell": {"O": 70, "Ta": 16, "Ti": 15}, "structure": {"method": "A learned potential's quench, last relaxed in r²SCAN+rVV10 by our DFT code.", "cubic_cell_side_angstrom": 10.857, "positions_angstrom": {"O": [[9.76, 4.76, 1.22], [8.18, 4.34, 4.74], [9.08, 0.51, 3.7], [1.61, 7.82, 1.12], [3.13, 6.25, 2.98], [9.7, 8.52, 1.05], [4.06, 8.83, 3.49], [4.62, 7.35, 7.72], [1.61, 8.79, 4.35], [6.25, 2.79, 0.02], [8.18, 9.64, 9.99], [1.79, 3.33, 6.49], [4.71, 3.04, 6.18], [7.45, 1.33, 8.63], [8.15, 5.95, 2.92], [1.63, 0.05, 10.47], [1.53, 6.96, 8.03], [2.08, 2.16, 8.75], [3.26, 4.82, 8.16], [7.37, 3.23, 7.17], [5.86, 4.92, 8.77], [6.44, 10.36, 4.07], [10.78, 4.0, 3.68], [9.89, 2.04, 8.25], [10.23, 6.43, 10.29], [6.33, 5.41, 6.15], [8.61, 7.88, 8.11], [0.22, 3.07, 10.48], [10.77, 6.83, 3.02], [3.85, 0.22, 8.42], [7.53, 2.94, 2.58], [0.03, 10.29, 2.19], [5.57, 4.22, 3.94], [0.13, 4.71, 8.18], [4.01, 3.75, 1.99], [6.08, 9.62, 8.01], [9.85, 2.45, 2.05], [7.38, 8.4, 2.65], [7.77, 10.85, 1.79], [2.63, 3.26, 3.97], [2.98, 8.99, 9.2], [3.47, 9.56, 0.96], [9.53, 8.94, 4.32], [2.53, 9.23, 6.7], [8.6, 10.59, 6.69], [3.59, 1.45, 0.65], [10.85, 8.79, 9.63], [4.97, 7.36, 1.15], [5.37, 1.67, 2.68], [7.62, 7.13, 0.06], [6.37, 5.11, 1.34], [3.14, 0.37, 3.5], [0.81, 1.26, 4.49], [5.55, 10.66, 10.56], [1.0, 6.03, 5.54], [10.77, 8.53, 6.56], [8.34, 4.12, 9.51], [1.43, 1.99, 1.95], [5.88, 6.85, 3.84], [3.17, 0.77, 6.02], [9.19, 6.8, 5.5], [3.54, 5.47, 5.73], [9.87, 2.53, 5.82], [7.25, 1.8, 5.14], [4.7, 9.37, 5.74], [7.13, 8.11, 5.61], [1.35, 5.12, 1.16], [4.96, 2.43, 8.56], [0.65, 10.73, 8.0], [10.11, 0.43, 10.57]], "Ta": [[8.91, 9.5, 2.57], [8.83, 8.7, 6.46], [10.02, 4.58, 9.8], [8.53, 1.7, 6.9], [0.24, 7.57, 4.72], [3.33, 1.92, 2.49], [3.67, 10.78, 10.41], [8.97, 4.14, 2.95], [0.45, 1.26, 9.2], [3.41, 7.92, 1.95], [3.77, 4.8, 3.99], [7.1, 1.03, 3.27], [3.48, 1.96, 7.44], [1.71, 5.25, 7.19], [1.35, 8.84, 8.17], [7.48, 6.2, 4.8]], "Ti": [[10.7, 1.06, 2.98], [6.84, 10.6, 9.3], [3.05, 10.01, 4.97], [4.84, 5.59, 7.47], [6.73, 6.85, 1.59], [0.26, 6.6, 1.22], [5.79, 8.69, 4.34], [6.5, 3.22, 9.1], [8.92, 8.01, 9.97], [0.21, 9.93, 0.3], [6.33, 3.45, 5.58], [4.34, 9.14, 7.65], [0.52, 3.51, 1.41], [0.66, 2.93, 5.1], [5.84, 3.45, 1.62]]}}, "density": {"method": "The volume that VASP's r²SCAN+rVV10 gave after the learned potential's quench.", "known_error": "It was 4% from the measured density (root mean square) in 45 oxide glasses and dense films.", "g_per_cm3": 6.14}, "thermal_conductivity": {"method": "Calculated by the harmonic theory of Allen and Feldman, in r²SCAN+rVV10 without spin, by our plane-wave PAW DFT code. That relaxed the cell's atoms again at its volume, to 0.003 eV/Å, and found its force constants by perturbation theory, at 500 eV and Γ. They were interpolated to 4×4×4 wavevectors, with the long-ranged forces of the Born charges. A mode's diffusivity sums its couplings to the others by the heat flux, and we gave that sum's delta function a Gaussian's standard deviation of 1.2 meV, which is four spacings of the lower half of the modes. The modes have Bose–Einstein statistics, and the structure is frozen at every temperature. Anharmonicity, the long free paths of sound waves, any electrons' heat and a film's interfaces are left out.", "known_error": "It usually reads low, and it failed its check on films. For about 55 bulk oxide glasses at room temperature, it gave a median 0.8 of the measured value, and 0.65 to 1.1 for eight in ten. About a quarter of those were measured as diffusivities, which we multiplied by our own heat capacities. For 19 oxide and nitride films the median was 0.8 too, but that range was 0.5 to 1.6, and it predicted the changes between one laboratory's films no better than assuming none. In–Zn and In–Ga–Zn oxides read 0.45 to 0.75, and no oxide of Hf or Zr could be checked. Other temperatures are nearly unchecked, and the cold values can be much lower still, as Si₃N₄'s was at 100 K.", "at_300_k_w_per_m_k": 0.82, "along_x_y_and_z_at_300_k_w_per_m_k": [0.81, 0.908, 0.741], "by_temperature_w_per_m_k": {"100 K": 0.398, "150 K": 0.556, "200 K": 0.672, "250 K": 0.757, "300 K": 0.82, "400 K": 0.903, "500 K": 0.952, "600 K": 0.982}}, "dielectric_response": {"method": "Perturbation theory in r²SCAN+rVV10 by our DFT code, on a shifted 2×2×2 mesh, with the ions' part from the harmonic modes at Γ. One soft mode can dominate that part in a cell.", "known_error": "These weren't themselves checked against measurements. In 356 oxide cells both constants were a median 2% above those of a method in VASP, whose static constant erred by about 25% against measured oxides. That one was 1.6 to 1.8 times too high for five of nine films with much La or Zr, and only 0.4 to 0.6 of the four highest measured constants, those of Nb₂O₅, SrTa₂O₆, LaLuO₃ and a bismuth borate.", "electronic_dielectric_constant": 4.89, "static_dielectric_constant": 24.7, "mean_born_charges_e": {"O": -2.62, "Ta": 6.48, "Ti": 5.32}}, "run_times": ["r²SCAN+rVV10 relaxation, perturbation theory with a field and Allen–Feldman sums in our DFT code (101 atoms): 527 s on 16 vCPUs (AMD EPYC)."]}